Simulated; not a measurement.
{"formula": "Zr(HPO4)2·H2O", "space_group": "P2_1/c", "property": "point defect", "of": {"defect": "C on O's site", "site": ["O", "4e", 0.2642, 0.7258, 0.766]}, "method": {"name": "r²SCAN+rVV10 supercell at one k-point, searched from several starting structures in PBEsol, corrected for its size, and set against HSE06's band edges", "program": "VASP 6.6.1, with our DFT code for the band edges and the permittivity, and pydefect 0.10.1 for the correction", "known_error": "Twenty-four acceptors' levels were 0.26 eV from measured ones on average, and mostly too deep; formation energies were 0.5 eV off for Schottky and Frenkel pairs, nearly all in halides, and a like calculation of neutral oxygen vacancies was 0.8 eV off."}, "notes": ["Only the nearest neighbours are listed, so longer bonds may be left out.", "The remaining notes are on the crystal's structure and ground state.", "The gap in r²SCAN+rVV10 is typically 20 to 30% too narrow, by our tests."], "caution": "Some of these results are doubtful; see the notes after them.", "values": {"stable_charges": null, "transition_levels": null, "formation_energy_with_fermi_level_at_valence_band_top_eV": null, "formation_energy_with_fermi_level_in_mid_gap_eV": null}, "structure": {"cell": {"a": 8.9, "b": 5.168, "c": 16.02, "beta": 111.43}, "sites": [["Zr", "4e", 0.24, 0.2455, 0.487], ["H", "4e", 0.1635, 0.0747, 0.2412], ["H", "4e", 0.2012, 0.6153, 0.2521], ["H", "4e", 0.3114, 0.7207, 0.831], ["H", "4e", 0.4251, 0.7374, 0.7307], ["P", "4e", -0.0044, 0.7452, 0.3827], ["P", "4e", 0.4718, 0.7393, 0.6067], ["O", "4e", 0.0504, 0.0251, 0.4017], ["O", "4e", 0.1025, 0.238, 0.2211], ["O", "4e", 0.1149, 0.1637, 0.0686], ["O", "4e", 0.1405, 0.5631, 0.406], ["O", "4e", 0.2642, 0.7258, 0.766], ["O", "4e", 0.3274, 0.5835, 0.0625], ["O", "4e", 0.3785, 0.1633, 0.4091], ["O", "4e", 0.4324, 0.038, 0.0723], ["O", "4e", 0.482, 0.2466, 0.7896]], "relaxed_in": "r²SCAN+rVV10", "starting_structure": "a calculated one from the Materials Project"}, "ground_state": {"method": "r²SCAN+rVV10", "program": "our DFT code", "energy_above_hull_meV_per_atom": 0, "magnetic_order": "none"}, "notes_on_the_results": {"notes": ["The perfect crystal gains by a distortion that a defect or a carrier set off in another calculation, so it is probably unstable at 0 K, and these numbers are for the undistorted form.", "Charges from +2 to −2 were calculated, in a supercell of 128 atoms whose images lie 10.3 Å apart. There, at one mean-value k-point, away from Γ, VASP relaxed 20 defect structures with PBEsol, and then, with r²SCAN+rVV10, the best at each charge that the defect held. A relaxation stops, often at its first step in the second functional, once it is predicted to gain under 4 meV more in the first or 8 meV in the second, and that gain is counted. One that runs out of steps may have up to 50 meV left. The size correction (after Kumagai and Oba) uses a static permittivity of 5.5 to 8.4 by axis. Of three sites it is on the one that is lowest at a charge of −2, by 2.25 and 3.45 eV in PBEsol. Its other charges were started only there, and on another site its levels may differ. Of the nine sites that O has, only three were calculated.", "The band edges are HSE06's, by our DFT code, 6.8 eV apart. Aligned by the mean electrostatic potential, HSE06's valence-band top lies 0.84 eV below r²SCAN+rVV10's, and its conduction-band bottom 0.43 eV above r²SCAN+rVV10's, whose gap is 5.56 eV with the supercell's settings. Unless it is said below, a deep level stays put while those edges move, so its depth changes by that edge's shift.", "The defect's levels aren't settled, since at a charge of +2 a run didn't finish or didn't settle.", "The study goes on without counting those runs of the defect, so none of the numbers below is settled. As the Fermi level rises through the gap, the defect's charge goes from +2 to 0, then −2. (+2/0) lies 2.15 eV above the valence-band top and 4.69 eV below the conduction-band bottom. It takes more than one electron at once (negative U), and there the charge +1 lies 3.17 eV higher. (0/−2) lies 4.36 eV above the valence-band top and 2.47 eV below the conduction-band bottom. It takes more than one electron at once (negative U), and there the charge −1 lies 1.13 eV higher.", "At a charge of −2, it has 4 H at 1.08 Å, where O had 2 H at 0.97 Å, and 2 H atoms have moved 0.8 Å towards the defect's site. At a charge of 0, it has 3 H at 1.09 Å, where O had 2 H at 0.97 Å, and lies 1.2 Å off the site, and 3 H atoms have moved 1.1 to 1.4 Å off their sites. At a charge of +2, it has 2 H at 1.09 Å, where O had 2 H at 0.97 Å, and lies 1.9 Å off the site, and one H atom has moved 1.0 Å away from the defect's site.", "Formation energy, not settled: 2.21 eV with the Fermi level in mid-gap (−2.09 eV at the valence-band top and −2.74 eV at the conduction-band bottom), under the conditions of growth that favour the defect most, with chemical potentials, counted from the elements at 0 K, of −0.36 eV for C and −1.90 eV for O, in equilibrium with H₂ gas at 1000 K and 1 bar, solid ZrP₂O₇ (structure by analogy) and solid CO₂ from the Materials Project. Where the energy is below zero, the defect would form until it had moved the Fermi level.", "At a charge of +2 and 0 at least one starting structure didn't settle, or rearranged the whole cell, and is left out.", "The remaining notes are on the crystal's structure and ground state.", "Learned potentials relaxed some other structures of this formula and put them higher, and DFT didn't calculate them, so one may still be lower."]}, "run_times": {"this_property": ["Our DFT code, r²SCAN single point, 2 runs (64 atoms): 8 s (18 k-points) and 14 s (60 k-points) on 16 vCPUs (AMD EPYC).", "Our DFT code, r²SCAN single point with band energies, 3 runs (64 atoms): from 18 s (32 k-points, bands at 4 k-points) to 28 s (18 k-points, bands at 43 k-points) on 16 vCPUs, summing to 67 s.", "Our DFT code, HSE06 single point with band energies (64 atoms, 8 k-points, bands at 1 k-point): 7.8 min on 16 vCPUs (Intel Xeon).", "Our DFT code, r²SCAN DFPT Γ-point phonons, permittivity and Born charges with their ground state (64 atoms, 18 k-points, further k-points of its own for the field's response): 2.4 min on 16 vCPUs (AMD EPYC).", "pydefect, finite-size charge corrections, 18 runs: 2 to 3 s each on 4 vCPUs (AMD EPYC), summing to 41 s.", "Its runs, timed or not, include those on the perfect crystal, and any on an element, but not those behind its hull of competing phases."]}}